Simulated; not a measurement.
{"formula": "Ti3MnGa2C2", "space_group": "P3m1", "property": "orbital make-up of the electronic states", "method": {"name": "r²SCAN, with Löwdin's projections of the states", "program": "our DFT code", "known_error": "In our tests on 61 crystals, our DFT code and VASP agreed within 0.05 eV on a centre and 1 point on a share nine times in ten, but another choice of orbitals often changes a share by 10 to 60% of itself, and typically moves a centre by 0.1 eV, or by 0.3 for an early metal's d and 0.7 for a metal's p."}, "notes": ["Our DFT code projects the states on free atoms' orbitals, made orthogonal by Löwdin's method, and our own script averages over energy, so counts and shares are approximate.", "A shell's centre is the mean energy of the middle 80% of its filled states, over all its element's atoms, and its marks are the means around their 10% and 90% points. Its count includes its share of the bonds, so a formally empty shell has one too.", "Energies are from the Fermi level, and states are counted down to −12 eV, or −17 for Ti 3d, Ga 4s, Ga 4p and C 2p. A shell may have gaps between its marks, so its centre is a mean and needn't be a level. Weight in a distant band can pull a mark far out, and the centre too.", "Densities of states are of both spins, and are converged to about 5%, except beside narrow peaks and in dips. Those at the Fermi level are averaged over about 0.1 eV, so beside a steep edge they take in its tail.", "The rest of the states lies in shells that aren't named, such as most elements' outer s, or in no orbital, as between the atoms. Most metals' empty p shells aren't projected on, so their neighbours' counts and shares take in part of that weight.", "The remaining notes are on the crystal's structure and ground state.", "r²SCAN can give a metal moments that are too large, or that the real one lacks, and can choose the wrong order."], "caution": "The crystal's structure or ground state is in some doubt; see the notes after the results.", "values": {"filled_shells": {"Ti 3d": {"electrons_per_atom": 2.8, "centre_eV": -2.4, "lower_mark_eV": -6.7, "upper_mark_eV": -0.4}, "Mn 3d": {"electrons_per_atom": 5.6, "centre_eV": -3.0, "lower_mark_eV": -5.4, "upper_mark_eV": -1.0}, "Ga 4s": {"electrons_per_atom": 1.2, "centre_eV": -6.08, "lower_mark_eV": -8.9, "upper_mark_eV": -2.6}, "Ga 4p": {"electrons_per_atom": 2.3, "centre_eV": -2.81, "lower_mark_eV": null, "upper_mark_eV": -0.9}, "C 2p": {"electrons_per_atom": 3.4, "centre_eV": -3.94, "lower_mark_eV": -5.6, "upper_mark_eV": -2.3}}, "states_at_the_fermi_level_per_eV_per_atom": 0.56, "mean_states_per_eV_per_atom_in_ranges_from_the_fermi_level": {"−1.5 to 0 eV": 0.53, "−0.3 to 0 eV": 0.44, "0 to 0.3 eV": 0.5, "0 to 1.5 eV": 0.5}, "shares_at_the_fermi_level_percent": {"Ti 3d": 59, "Mn 3d": 23, "Ga 4p": 8, "C 2p": 6, "Ga 4s": 1, "the rest": 3}, "states_at_the_fermi_level_per_eV_per_atom_of_its_element": {"Ti 3d": 0.89, "Mn 3d": 1.02, "Ga 4s": 0.021, "Ga 4p": 0.17, "C 2p": 0.14}}, "structure": {"cell": {"a": 3.037, "c": 13.037}, "sites": [["Ti", "1a", 0, 0, 0], ["Ti", "1a", 0, 0, 0.3346], ["Ti", "1b", "1/3", "2/3", 0.5114], ["Mn", "1b", "1/3", "2/3", 0.8352], ["Ga", "1a", 0, 0, 0.6781], ["Ga", "1b", "1/3", "2/3", 0.1668], ["C", "1c", "2/3", "1/3", 0.4229], ["C", "1c", "2/3", "1/3", 0.9091]], "relaxed_in": "r²SCAN", "starting_structure": "a calculated one from the Open Quantum Materials Database"}, "ground_state": {"method": "r²SCAN", "program": "our DFT code", "energy_above_hull_meV_per_atom": 101, "magnetic_order": "antiferromagnetic", "kind_of_order_is_decided_in_this_method": false}, "notes_on_the_results": {"notes": ["Part of Ga 4p lies far down, among the s bands, which pull its lower mark down to −7.4 eV, so that isn't given as a value.", "Within 1.5 eV of the Fermi level the density of states, per eV and atom and averaged over about 0.1 eV, is highest (0.87) at −1.35 eV. It stays above half of that from −2.08 to −0.63 eV, which reaches beyond those 1.5 eV. Within 1.5 eV of the Fermi level it is lowest (0.31) at −0.30 eV.", "The remaining notes are on the crystal's structure and ground state.", "The magnetic order is undecided, since the lowest states are too close to rank with confidence."]}, "run_times": {"this_property": ["Our DFT code, r²SCAN single point with density of states (16 atoms, 507 k-points, 1,875-point k-mesh for the density of states, spin-polarised): 69 s on 16 vCPUs (AMD EPYC)."]}}